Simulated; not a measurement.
{"formula": "BaMg2Sb2", "space_group": "P-3m1", "property": "point defect", "of": {"defect": "Ba on Mg's site"}, "method": {"name": "HSE06 supercell at one k-point, with the atoms held where r²SCAN+rVV10 left them after a search in PBEsol, and corrected for its size", "program": "VASP 6.6.1, with our DFT code for the band gap and the permittivities, and pydefect 0.10.1 for the correction"}, "notes": ["Charges from +2 to −2 were calculated, in a supercell of 50 atoms whose images lie 11.6 Å apart. There, at one mean-value k-point, away from Γ, VASP relaxed 15 defect structures with PBEsol, and then, with r²SCAN+rVV10, the best at each charge that the defect held. A relaxation stops, often at its first step in the second functional, once it is predicted to gain under 4 meV more in the first or 8 meV in the second, and that gain is counted. One that runs out of steps may have up to 50 meV left. The size correction (after Kumagai and Oba) uses a static permittivity of 13.7 to 15.5 by axis.", "An electron that might trap itself beside it wasn't sought. Only the nearest neighbours are listed, so longer bonds may be left out.", "The remaining notes are on the crystal's structure and ground state.", "Without spin–orbit coupling, a narrow gap in r²SCAN+rVV10 of a compound of Sb, Te, Hg or Tl can be too wide as well as too narrow.", "With spin–orbit coupling a gap in r²SCAN+rVV10 is usually too narrow, so it needn't be nearer the real one than the gap without."], "caution": "The crystal's structure or ground state is in some doubt; see the notes after the results.", "structure": {"cell": {"a": 4.773, "c": 8.145}, "sites": [["Ba", "1a", 0, 0, 0], ["Mg", "2d", "1/3", "2/3", 0.3764], ["Sb", "2d", "1/3", "2/3", 0.7316]], "relaxed_in": "r²SCAN+rVV10", "starting_structure": "a measured one from the Crystallography Open Database"}, "values": {"host_band_gap_eV": 1.36, "stable_charges": [0], "transition_levels": []}, "ground_state": {"method": "r²SCAN+rVV10", "program": "our DFT code", "energy_above_hull_meV_per_atom": 0, "magnetic_order": "none"}, "notes_on_the_results": {"notes": ["VASP then ran HSE06 on one of the defect's structures and on the perfect cell, with the atoms held. Those are the states that were stable in r²SCAN or might become so, and the hybrid hasn't tested any other charge. The valence-band top is the perfect cell's highest level, moved by r²SCAN's step from its k-point to the true top, and the gap of 1.4 eV is HSE06's by our DFT code. These values leave out spin–orbit coupling, which narrows the ground state's gap by 0.21 eV.", "The defect is neutral at every Fermi level, with no level found in the gap. No positive state was found to be stable in the gap. No negative state was found to be stable in the gap.", "Counting from the valence-band top, the study from r²SCAN+rVV10's energies, in the same gap, has no level in the gap.", "At a charge of 0, it has 4 Sb at 3.20 Å and 3 Mg at 3.60 Å, where Mg had 4 Sb at 2.89 Å and 3 Mg at 3.41 Å.", "The remaining notes are on the crystal's structure and ground state.", "Learned potentials relaxed some other structures of this formula and put them higher, and DFT didn't calculate them, so one may still be lower."], "on_the_method": {"known_error": "This sort of defect wasn't checked systematically, but donors' levels deeper than 0.1 eV were 0.3 eV from measured ones on average, and anion vacancies' 0.5 eV."}}, "run_times": {"this_property": ["Our DFT code, r²SCAN single point, 2 runs (5 atoms): 6 s (75 k-points) and 9 s (288 k-points) on 4 vCPUs.", "Our DFT code, r²SCAN single point with band energies, 3 runs (5 atoms, 75 k-points): from 7 s (bands at 18 k-points) to 12 s (bands at 68 k-points) on 4 vCPUs (AMD EPYC), summing to 30 s.", "Our DFT code, HSE06 single point with band energies (5 atoms, 144 k-points, bands at 2 k-points): 50 s on 16 vCPUs (AMD EPYC).", "Our DFT code, r²SCAN single point with band energies (5 atoms, 144 k-points, bands at 4 k-points): 7 s on 4 vCPUs (AMD EPYC).", "Our DFT code, r²SCAN DFPT Γ-point phonons, permittivity and Born charges with their ground state (5 atoms, 144 k-points, 405-point k-mesh for the density and further k-points of its own for the field's response): 33 s on 16 vCPUs (AMD EPYC).", "pydefect, finite-size charge corrections, 12 runs: 2 to 3 s each on 4 vCPUs, summing to 27 s.", "Its runs, timed or not, include those on the perfect crystal, and the semilocal search for the defect's structures."]}}